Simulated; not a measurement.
{"formula": "TlPb2NpBr8", "space_group": "P2/m", "property": "relaxed structure and formation energy", "method": {"name": "r²SCAN+rVV10", "program": "dft", "known_error": "On compounds of Pa to Cm in our tests, with or without rVV10, it missed over 50 measured formation enthalpies by 0.07 to 0.08 eV per atom and 147 volumes by 2.2% on average."}, "notes": ["A learned potential took the relaxation's first steps, and DFT finished it. No distortion of lower symmetry was looked for, except any that an order of spins or orbitals brings, so the crystal may be unstable against one.", "The values with spin–orbit coupling rest on a further run, with no atom moved and the spins started along c. All the others leave it out. With Pa to Cm we haven't tested the coupling's effect on the formation energy against measurement, and it can differ much between functionals and between programs.", "The hull is built from a list of measured and predicted phases of these elements, in the same method. Most of those were relaxed by a learned potential and then loosely by DFT, which in a few left the potential's cell as it was.", "In our tests the cohesive energies of Th to Cm missed by up to 1 eV per atom.", "Without spin–orbit coupling, which lowers free atoms of Tl, Pb, Bi and Po, the cohesive energy is too high.", "A label such as Br1 counts that element's sites, in the structure's order.", "The formation energy is relative to hcp Tl, fcc Pb, α-Np and solid Br₂.", "Our list of phases has no other structure of this formula, so none was compared.", "A partly filled 5f shell has several states in r²SCAN, and a calculation can end in one that is up to 0.1 eV per atom above the lowest, with another gap and another ranking of the magnetic orders.", "The moments on neptunium are the spins alone, without the orbital moment, which opposes the spin and is usually as large or larger. The real moments on neptunium, and their order, may be quite different, or they may vanish.", "Neptunium has no stable isotope, so this crystal is radioactive.", "With spin–orbit coupling a gap in r²SCAN+rVV10 is usually too narrow, so it needn't be nearer the real one than the gap without.", "r²SCAN+rVV10 can choose the wrong magnetic order, or give one to a crystal that really has none."], "caution": "Some of these results are doubtful; see the notes after them.", "structure": {"cell": {"a": 6.912, "b": 9.102, "c": 7.038, "beta": 90.63}, "sites": [["Tl", "1a", 0, 0, 0], ["Pb", "2l", 0.5, 0.2465, 0.5], ["Np", "1b", 0, 0.5, 0], ["Br", "2m", 0.255, 0, 0.6208], ["Br", "2n", 0.234, 0.5, 0.6571], ["Br", "4o", 0.2595, 0.276, 0.1405]], "relaxed_in": "r²SCAN+rVV10", "before_relaxation": {"source": "a calculated one from the Alexandria database", "space_group": "P2/m", "cell": {"a": 6.993, "b": 9.264, "c": 7.253, "beta": 90.75}, "sites": [["Tl", "1a", 0, 0, 0], ["Pb", "2l", 0.5, 0.2473, 0.5], ["Np", "1b", 0, 0.5, 0], ["Br", "2m", 0.2677, 0, 0.6319], ["Br", "2n", 0.2434, 0.5, 0.6747], ["Br", "4o", 0.2463, 0.2792, 0.1532]]}}, "values": {"formation_energy_eV_per_atom": -1.268, "energy_above_hull_meV_per_atom": 83, "cohesive_energy_eV_per_atom": 3.38, "band_gap_eV": 1.84, "gap_is_direct": false, "least_direct_gap_eV": 1.87, "density_g_per_cm3": 5.61, "volume_Å3_per_atom": 36.9, "magnetic_order": "ferromagnetic", "kind_of_order_is_decided_in_this_method": false, "net_moment_μB_per_formula_unit": 4.0, "formation_energy_with_spin_orbit_eV_per_atom": -1.187, "band_gap_with_spin_orbit_eV": 1.2, "dimensions_of_bonding": 3, "is_polar": false, "nearest_neighbours_Å": {"Np–Br": 2.88, "Pb–Br": 2.94, "Tl–Br": 3.21}, "neighbours": {"Tl": "6 Br (2 at 3.21 and 4 at 3.24 Å) [TlBr₆ octahedron, angles 78 to 102°]", "Pb": "6 Br (2 at 2.94, 2 at 3.02 and 2 at 3.16 Å) [PbBr₆ octahedron, angles 81 to 98°]", "Np": "6 Br (4 at 2.88 and 2 at 2.92 Å) [NpBr₆ octahedron, angles 86 to 94°]", "Br1": "2 Pb at 2.94 Å and 1 Tl at 3.21 Å", "Br2": "1 Np at 2.92 Å and 2 Pb at 3.16 Å", "Br3": "1 Np at 2.88 Å, 1 Pb at 3.02 Å and 1 Tl at 3.24 Å"}, "lowest_mixture_of_other_formulas": [{"formula": "TlPb2Br5", "space_group": "P2_1/c", "share_of_atoms": 0.667, "formation_energy_eV_per_atom": -1.051, "structure_is_from": "the Materials Project"}, {"formula": "NpBr3", "space_group": "P6_3/m", "share_of_atoms": 0.333, "formation_energy_eV_per_atom": -1.952, "structure_is_from": "the Materials Project"}], "energy_above_that_mixture_meV_per_atom": 83}, "notes_on_the_results": {"notes": ["The lowest orders that were compared lie within 1 meV per magnetic atom of each other, so in this method the crystal would order only below about 10 K, if at all, unless other pairs of spins couple more strongly.", "Through its 6 Br, Tl shares edges with 2 Np, and corners with 8 Pb. Through its 6 Br, Pb shares edges with 2 Pb, and corners with 4 Tl and 4 Np. Through its 6 Br, Np shares edges with 2 Tl, and corners with 8 Pb.", "The magnetic order is undecided, since the lowest states are too close to rank with confidence.", "The band gap is indirect, from the zone-boundary point k = (0.5, 0.5, 0) to a point near k = (0.14, 0, −0.16). Both edges of the gap belong to the majority spin. The least direct gap within one spin lies at a point near k = (0.11, 0, −0.11). r²SCAN puts the filled 5f levels of neptunium too high and the empty ones too low, so the real gap may be much wider than r²SCAN's, as it was by 1.5 to 2 eV in our tests of three dioxides. Here k is in the reciprocal axes of the conventional cell."]}, "run_times": {"relaxation_and_ground_state": ["The learned potential PET-OMat, first guess at the structure, which DFT may not use (12 atoms): 7 s on 4 vCPUs (Intel Xeon).", "r²SCAN+rVV10 single point, 3 runs (12 atoms, spin-polarised): from 66 s (16 k-points, light settings) to 1.8 min (24 k-points) on 4 vCPUs (Intel Xeon), summing to 4.1 min.", "r²SCAN+rVV10 single point, 8 runs (spin-polarised, light settings): from 19 s to 59 s (both of those: 24 atoms, 8 k-points) on 16 vCPUs, summing to 5.1 min.", "r²SCAN+rVV10 relaxation, 3 runs (spin-polarised): from 3.1 min (12 atoms, 96 k-points, 2 steps) to 5.7 min (24 atoms, 48 k-points, 2 steps) on 16 vCPUs (Intel Xeon), summing to 13 min.", "r²SCAN+rVV10 single point with band energies, 3 runs (12 atoms, spin-polarised): from 48 s (16 k-points, bands at 22 k-points) to 2.1 min (96 k-points, bands at 67 k-points) on 16 vCPUs, summing to 4.7 min.", "r²SCAN+rVV10+SOC single point with band energies, 2 runs (12 atoms, 16 k-points): 12 min (bands at 22 k-points) and 13 min (with a search for the band edges over many further k-points) on 16 vCPUs (Intel Xeon).", "Together these used 13 vCPU-hours."]}}